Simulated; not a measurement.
{"material": "amorphous SiO₂/largely crystalline HfO₂ with an oxide layer of 50% Li and 50% Sn, at 3.6×10¹⁴ cations/cm²", "family": "thinner and thicker dipole layers between amorphous silica and largely crystalline hafnia", "design": {"dopant": "Sn", "codopant": "Li", "share": 50, "cations": 4}, "added_cations_1e14_per_cm2": {"Li": 1.81, "Sn": 1.81}, "method": "Learned potentials made this structure. NEP89 quenched the two films, and PET-MAD relaxed them, and then, with every mass set to 25 u, melted the middle of the stack at 5000 K, held it at 3200 K for 4.5 ps, cooled it to 1400 K in 9 ps and then to 100 K, and relaxed it. r²SCAN at 500 eV (PAW, Γ point, dipole correction) then relaxed it for up to 12 steps, towards 0.12 eV/Å. Atoms tagged 0 stayed where the potentials put them, and those tagged 2 moved as one body. The undoped stacks' and crystalline oxides' values were calculated beforehand in the DFT code, with the same PAW files. A threshold shift is the vacuum step of a blank, which is the same stack with a layer of HfO₂, less this stack's. The blank's layer has as many cations as this one. What HSE06 adds to the blank is taken from a blank with eight. No cell was tested for whether bonds still join the silica to the hafnia.", "check_against_measurements": "At this dose the method failed its check. With La, Al and Y, mean shifts from the blank were 0.165 V off, where predicting no shift gives 0.166, though the three came out in the measured order. From the stack with no layer, which wasn't the check's zero, they were 0.05 V off. The measured values were interpolated or scaled from other doses, and the other elements and quantities are unchecked at this one. No measured shift was compared for Li. No measured shift was compared for Sn.", "limits": "There is no silicon channel, gate metal or fixed charge, and the layer was put at the interface by hand. The potentials have no explicit long-range electrostatics. PET-MAD's energies favour large dipoles more than r²SCAN's do, so it probably exaggerates differences between layers. The slab's free faces can set its gap. The melt's height is fixed by an assumed volume for each oxide, which the added thickness mostly repeats.", "note": "This is one small glass. Its step scatters from glass to glass by 0.6 to 1.2 V, depending on the layer, so only the mean of many is a prediction. A state's shares are as the DFT code divides it among the atoms, and another division would give other shares.", "zero_of_the_shifts": "The blank only adds HfO₂ to HfO₂, which should shift nothing, yet its vacuum step lies 0.21 ± 0.05 V from that of the stack with no layer, for an unknown cause. So the zero of these shifts is unsure by about that much, and those from the blank were mostly more negative than the measured ones.", "threshold_shift_of_all_cells_V": {"mean": -0.306, "standard_error": 0.077, "cells": 124, "mean_from_the_stack_with_no_layer": -0.094}, "r2SCAN": {"vacuum_step_hafnia_less_silica_eV": -1.136, "slab_gap_eV": 3.584, "highest_filled_state_shares": {"O": 0.96, "Si": 0.0, "Hf": 0.04, "Li": 0.0, "Sn": 0.0}, "lowest_empty_state_shares": {"O": 0.54, "Si": 0.06, "Hf": 0.03, "Li": 0.0, "Sn": 0.37}, "threshold_shift_V": -0.743, "largest_force_left_eV_per_angstrom": 0.101, "dopants": {"Li": {"effective_coordination_number": 3.2, "oxygen_bond_angstrom": 1.955, "share_of_its_oxygens_on_Si": 0.57, "share_of_its_oxygens_on_Hf": 0.57}, "Sn": {"effective_coordination_number": 4.95, "oxygen_bond_angstrom": 1.998, "share_of_its_oxygens_on_Si": 0.5, "share_of_its_oxygens_on_Hf": 0.6}}, "Si_O_Si_bridges": 43, "oxygens_on_one_Si": 10, "O_O_bonds": 0}, "structure_from_the_learned_potentials": {"cell_angstrom": [10.5, 10.5, 28.0], "elements": "O Si Si O O Si Si O O Si O O O O O O Si Si O O O O O Si O O O O O Si O O Si Si Si O O O O O Si O Si O O Si O Si O O O O O O Si Si Si O Si O Si O O O O O Si Si Si O O O O O Hf O O O O O Hf O Hf O Hf O O O O Hf O O O O O Hf O Hf Hf O Hf O O Hf Hf O O O O Hf O O Hf O O Hf Hf O Hf Hf O Hf Hf O O O Hf O O O O Hf O Hf O O Hf Hf O O O O O O O O O Li Sn O Sn O Li", "tags": "100010010110110111110011000011111010011100101100100110011100101100100111222212212121221211222221122221211212112212211212111111212112211222111111111111111", "positions_angstrom": [[9.578, 3.522, 10.036], [0.858, 0.258, 6.783], [0.683, 7.931, 6.435], [0.767, 7.976, 8.065], [6.744, 7.737, 11.207], [5.648, 7.048, 6.69], [1.409, 3.101, 6.848], [6.52, 2.476, 16.546], [6.904, 7.275, 5.638], [1.19, 3.541, 12.711], [0.214, 9.3, 12.506], [8.52, 2.298, 8.311], [2.671, 4.194, 12.795], [6.0, 10.434, 12.017], [2.857, 6.079, 8.155], [2.48, 0.042, 13.006], [0.656, 2.192, 15.474], [3.968, 4.525, 11.9], [9.232, 7.498, 11.475], [1.874, 9.367, 10.483], [10.346, 3.455, 6.59], [1.143, 9.414, 5.901], [8.25, 4.281, 14.232], [9.554, 9.077, 11.397], [4.306, 6.373, 6.034], [8.108, 4.556, 7.089], [7.948, 8.412, 7.722], [8.141, 2.042, 5.838], [8.443, 10.134, 11.81], [8.085, 2.908, 9.75], [7.682, 5.356, 11.756], [3.6, 4.485, 10.302], [3.466, 7.371, 11.716], [8.178, 8.204, 6.101], [5.875, 9.086, 11.086], [1.36, 10.481, 8.306], [1.685, 6.778, 5.907], [1.166, 2.81, 11.231], [6.237, 9.666, 9.639], [2.308, 7.94, 12.69], [8.206, 0.493, 6.391], [6.148, 6.028, 7.838], [7.402, 0.808, 12.128], [6.993, 0.261, 7.486], [1.658, 8.45, 15.371], [1.796, 9.42, 12.116], [1.627, 2.932, 8.435], [8.802, 3.104, 6.914], [9.943, 9.373, 9.856], [5.395, 8.51, 7.419], [6.852, 3.969, 9.34], [7.588, 1.964, 10.977], [2.644, 6.918, 10.43], [9.749, 0.4, 6.905], [2.838, 5.842, 6.561], [0.702, 3.461, 9.802], [7.955, 6.678, 10.921], [4.367, 8.94, 14.329], [6.639, 9.308, 8.154], [1.596, 1.596, 6.215], [9.649, 5.122, 14.178], [2.412, 4.269, 6.275], [9.484, 6.727, 14.523], [5.26, 3.648, 12.307], [9.667, 7.594, 5.912], [8.064, 9.692, 5.396], [2.567, 5.559, 9.622], [0.899, 9.18, 9.156], [7.376, 5.182, 8.406], [8.194, 6.209, 9.38], [0.056, 4.726, 12.845], [1.058, 5.034, 9.763], [4.635, 6.508, 20.792], [4.305, 8.257, 22.603], [3.156, 10.008, 22.177], [7.114, 4.758, 22.557], [8.57, 4.198, 17.976], [9.558, 8.26, 22.6], [7.156, 10.011, 20.598], [1.22, 3.056, 16.758], [0.492, 1.258, 21.071], [0.289, 6.583, 17.156], [5.749, 4.757, 21.079], [9.114, 9.903, 15.64], [3.159, 3.007, 22.175], [1.861, 4.763, 22.553], [3.864, 3.104, 17.459], [7.162, 6.502, 20.596], [1.214, 0.668, 15.888], [7.209, 9.976, 18.44], [4.632, 3.008, 20.784], [4.631, 10.01, 20.793], [9.883, 6.511, 20.788], [1.86, 1.258, 22.543], [9.557, 4.763, 22.604], [10.245, 0.017, 17.447], [3.606, 9.828, 16.962], [8.412, 6.508, 22.18], [5.747, 1.26, 21.082], [9.555, 1.254, 22.599], [8.41, 3.009, 22.186], [3.435, 1.101, 18.803], [1.907, 3.012, 20.591], [10.36, 4.654, 17.343], [2.216, 2.743, 18.518], [7.162, 3.008, 20.599], [1.045, 2.477, 13.928], [9.883, 3.012, 20.795], [0.68, 1.265, 18.849], [8.478, 7.99, 15.886], [9.877, 10.008, 20.782], [7.116, 8.257, 22.549], [7.81, 1.09, 15.638], [1.907, 10.005, 20.59], [1.911, 6.507, 20.591], [6.973, 3.197, 18.399], [5.169, 6.704, 18.208], [4.301, 1.262, 22.603], [3.065, 9.661, 18.869], [3.159, 6.507, 22.178], [3.347, 7.651, 18.71], [4.699, 1.353, 17.023], [2.018, 7.508, 17.046], [6.674, 7.19, 16.85], [1.024, 4.475, 18.921], [4.111, 1.147, 15.134], [0.498, 4.762, 21.076], [1.21, 9.109, 18.143], [1.864, 8.26, 22.548], [9.583, 1.995, 15.794], [8.847, 8.91, 17.901], [8.41, 10.007, 22.179], [7.113, 1.262, 22.558], [5.43, 7.519, 15.156], [5.796, 8.476, 18.989], [4.303, 4.754, 22.598], [0.496, 8.261, 21.072], [5.745, 8.259, 21.079], [4.327, 6.108, 12.213], [6.055, 1.286, 18.925], [5.792, 4.81, 18.852], [8.508, 0.998, 17.933], [7.161, 8.299, 14.542], [6.433, 10.35, 16.613], [4.368, 8.632, 11.313], [3.987, 6.742, 16.538], [7.395, 1.321, 13.655], [5.017, 0.177, 13.668], [6.636, 4.694, 13.249], [0.022, 4.507, 15.358], [2.825, 10.086, 15.008], [5.603, 5.729, 14.456], [0.616, 7.742, 13.893]]}, "structure_after_r2SCAN": {"cell_angstrom": [10.5, 10.5, 28.0], "elements": "O Si Si O O Si Si O O Si O O O O O O Si Si O O O O O Si O O O O O Si O O Si Si Si O O O O O Si O Si O O Si O Si O O O O O O Si Si Si O Si O Si O O O O O Si Si Si O O O O O Hf O O O O O Hf O Hf O Hf O O O O Hf O O O O O Hf O Hf Hf O Hf O O Hf Hf O O O O Hf O O Hf O O Hf Hf O Hf Hf O Hf Hf O O O Hf O O O O Hf O Hf O O Hf Hf O O O O O O O O O Li Sn O Sn O Li", "tags": "100010010110110111110011000011111010011100101100100110011100101100100111222212212121221211222221122221211212112212211212111111212112211222111111111111111", "positions_angstrom": [[9.639, 3.533, 10.012], [0.858, 0.258, 6.783], [0.683, 7.931, 6.435], [0.767, 7.976, 8.065], [6.859, 7.702, 11.245], [5.648, 7.048, 6.69], [1.409, 3.101, 6.848], [6.954, 2.268, 16.585], [6.904, 7.275, 5.638], [1.414, 3.397, 12.673], [0.336, 9.266, 12.515], [8.52, 2.298, 8.311], [2.888, 4.05, 12.702], [6.133, 10.414, 12.01], [2.857, 6.079, 8.155], [2.666, -0.083, 12.993], [0.958, 2.044, 15.431], [4.172, 4.466, 11.837], [9.353, 7.467, 11.46], [1.918, 9.298, 10.461], [10.346, 3.455, 6.59], [1.143, 9.414, 5.901], [8.509, 4.148, 14.206], [9.661, 9.05, 11.426], [4.306, 6.373, 6.034], [8.108, 4.556, 7.089], [7.948, 8.412, 7.722], [8.141, 2.042, 5.838], [8.569, 10.118, 11.852], [8.129, 2.932, 9.752], [7.86, 5.293, 11.711], [3.787, 4.46, 10.24], [3.618, 7.308, 11.738], [8.178, 8.204, 6.101], [5.983, 9.047, 11.114], [1.36, 10.481, 8.306], [1.685, 6.778, 5.907], [1.246, 2.69, 11.195], [6.302, 9.618, 9.657], [2.409, 7.85, 12.667], [8.206, 0.493, 6.391], [6.148, 6.028, 7.838], [7.526, 0.792, 12.129], [6.993, 0.261, 7.486], [1.979, 8.302, 15.374], [1.909, 9.344, 12.1], [1.627, 2.932, 8.435], [8.802, 3.104, 6.914], [9.967, 9.391, 9.874], [5.395, 8.51, 7.419], [6.852, 3.969, 9.34], [7.693, 1.969, 10.996], [2.843, 6.887, 10.418], [9.749, 0.4, 6.905], [2.838, 5.842, 6.561], [0.764, 3.44, 9.823], [8.069, 6.651, 10.914], [4.655, 8.787, 14.246], [6.639, 9.308, 8.154], [1.596, 1.596, 6.215], [9.924, 4.96, 14.197], [2.412, 4.269, 6.275], [9.789, 6.57, 14.535], [5.466, 3.587, 12.24], [9.667, 7.594, 5.912], [8.064, 9.692, 5.396], [2.697, 5.526, 9.633], [0.899, 9.18, 9.156], [7.376, 5.182, 8.406], [8.226, 6.206, 9.355], [0.294, 4.583, 12.848], [1.201, 4.992, 9.882], [5.206, 6.248, 20.791], [4.876, 7.997, 22.602], [3.728, 9.748, 22.176], [7.685, 4.498, 22.556], [9.09, 4.001, 18.024], [10.129, 8.001, 22.6], [7.728, 9.751, 20.597], [1.552, 2.843, 16.747], [1.064, 0.998, 21.07], [0.941, 6.353, 17.172], [6.321, 4.497, 21.078], [9.526, 9.77, 15.606], [3.731, 2.747, 22.174], [2.433, 4.503, 22.552], [4.237, 2.915, 17.368], [7.734, 6.242, 20.595], [1.512, 0.511, 15.847], [7.68, 9.785, 18.446], [5.204, 2.748, 20.783], [5.202, 9.75, 20.792], [10.455, 6.251, 20.787], [2.432, 0.998, 22.542], [10.128, 4.503, 22.603], [10.709, -0.266, 17.443], [3.925, 9.55, 16.885], [8.984, 6.248, 22.18], [6.319, 1.0, 21.081], [10.126, 0.994, 22.598], [8.982, 2.749, 22.185], [3.98, 0.896, 18.745], [2.478, 2.752, 20.59], [10.853, 4.492, 17.358], [2.646, 2.512, 18.49], [7.734, 2.748, 20.598], [1.372, 2.335, 13.894], [10.454, 2.752, 20.794], [1.224, 0.978, 18.836], [8.804, 7.876, 15.818], [10.448, 9.748, 20.781], [7.687, 7.998, 22.548], [8.206, 0.891, 15.59], [2.478, 9.745, 20.589], [2.483, 6.247, 20.59], [7.528, 2.953, 18.419], [5.701, 6.481, 18.182], [4.873, 1.002, 22.602], [3.529, 9.478, 18.849], [3.73, 6.247, 22.178], [3.937, 7.511, 18.724], [5.138, 1.198, 16.986], [2.57, 7.379, 17.013], [7.116, 7.008, 16.755], [1.521, 4.216, 18.934], [4.451, 0.961, 15.137], [1.069, 4.502, 21.075], [1.663, 8.864, 18.206], [2.435, 8.0, 22.547], [9.867, 1.912, 15.603], [9.303, 8.691, 17.834], [8.982, 9.747, 22.178], [7.685, 1.002, 22.557], [5.788, 7.437, 15.108], [6.427, 8.191, 18.98], [4.875, 4.494, 22.597], [1.068, 8.001, 21.072], [6.317, 7.999, 21.078], [4.466, 6.04, 12.226], [6.581, 1.045, 18.944], [6.337, 4.567, 18.833], [9.026, 0.798, 17.908], [7.494, 8.281, 14.489], [6.848, 10.133, 16.632], [4.481, 8.601, 11.353], [4.471, 6.57, 16.53], [7.54, 1.272, 13.667], [5.356, 0.092, 13.722], [6.905, 4.512, 13.199], [0.306, 4.346, 15.364], [3.124, 9.937, 14.952], [5.959, 5.689, 14.343], [0.936, 7.56, 13.95]]}, "run_times": ["melt and quench of 2 cells with the learned potential PET-MAD, 64 runs (153 atoms): 2,410 to 6,810 s each on 4 vCPUs (AMD EPYC, Intel Xeon).", "r²SCAN relaxation, 128 runs (153 atoms): 100 to 807 s each on 16 vCPUs (AMD EPYC, Intel Xeon).", "HSE06 single point, 4 runs (153 atoms): 536 to 932 s each on 16 vCPUs (AMD EPYC, Intel Xeon)."]}